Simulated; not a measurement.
{"formula": "Mn2NiSi", "space_group": "I-4m2", "property": "optical response and colour of a metal", "method": {"name": "r²SCAN", "program": "dft", "known_error": "In our tests on 21 metals, its reflectance near 633 nm missed the measured one by 4 percentage points in the median, but by 19 to 28 in copper, TiN and AuAl₂, and in an earlier test by 38 in VN."}, "notes": ["The spectrum is that of independent particles, without local fields or spin–orbit coupling. The free electrons' damping isn't calculated, but taken as 0.1 eV. The transitions between bands are smeared by 0.1 eV, and their lifetimes, which would smooth peaks and dips, are left out.", "A reflectance is a flat surface's at normal incidence, and the colour is that of its mirror reflection in daylight. They and ε are means over polarisations. The film is free-standing and has that mean ε, and the sunlight is AM1.5G. The sphere is far smaller than the wavelength, and a value for a range is a mean over photon energy.", "These are the figures of the magnetic order that is given, and can change much with that order. The plasma energy and colour can be far off if the moments are false.", "The lowest plasmon is taken as the first energy at which ε₁ rises through zero with an ε₂ under 2, or under 5 if that zero is sharp. The strongest peak of energy loss can lie far higher. Over 8 eV ε₁ often grazes zero, so the plasmon can be many eV wide, and another zero could have counted. Its energy hasn't been tested against measurement.", "The remaining notes are on the crystal's structure and ground state.", "r²SCAN can give a metal moments that are too large, or that the real one lacks, and can choose the wrong order.", "r²SCAN's large moments on Mn made several metals' volumes over 5% too large in our tests."], "values": {"unscreened_plasma_energy_of_free_electrons_eV": 2.92, "least_unscreened_plasma_energy_over_polarisations_eV": 2.77, "polarisation_of_plasmon_and_onset": "none, as they are those of the mean ε", "lowest_plasmon_eV": 18.48, "interband_onset_eV": null, "reflectance_percent": {"450 nm": 48, "550 nm": 50, "633 nm": 53, "650 nm": 54}, "permittivity_at_633_nm": {"ε1": 3.7, "ε2": 22}, "interband_ε2": {"0.5 eV": 31, "0.75 eV": 31, "1 eV": 31, "1.25 eV": 30, "1.5 eV": 26, "2 eV": 21, "3 eV": 18, "5 eV": 9.5}, "colour_CIELAB": {"L*": 76, "a*": 1, "b*": 1, "C*": 2}, "sunlight_absorbed_by_an_opaque_piece_percent": 46, "daylight_through_a_10_nm_film_percent": 22, "width_of_hyperbolic_range_eV": 0.0, "absorption_of_a_small_sphere_in_water_um2_per_um3": {"400 to 700 nm": 12, "700 to 1350 nm": 3.9}, "mean_interband_ε2_from_800_to_2500_nm": 30}, "structure": {"cell": {"a": 3.805, "c": 6.662}, "sites": [["Mn", "2a", 0, 0, 0], ["Mn", "2c", 0, 0.5, 0.25], ["Ni", "2b", 0, 0, 0.5], ["Si", "2d", 0, 0.5, 0.75]], "relaxed_in": "r²SCAN", "starting_structure": "a calculated one from the Alexandria database"}, "ground_state": {"method": "r²SCAN", "program": "dft", "energy_above_hull_meV_per_atom": 117, "magnetic_order": "ferrimagnetic"}, "notes_on_the_results": {"notes": ["The free electrons' plasma energy is 2.92 eV (3.0 across c and 2.8 along c). The mean ε₁ first rises through zero at 0.40 eV, but with an ε₂ of 41 that is too damped to count as a plasmon. The lowest zero that is sharp, or has little loss, is the plasmon at 18.48 eV.", "Up to 8 eV, the mean ε₂ of the transitions between bands has a local peak of 33 at 1.1 eV. It is already over 1 at 0.3 eV, the lowest energy that is looked at, so no onset is given. A clear window, in which it stays under 1 just above the plasmon, is looked for only where the plasmon lies under 5 eV.", "The absorption of a small sphere of it in water has no strong, clear peak between 0.5 and 5 eV, but rises to 53 μm² per μm³ by 5 eV. The sphere's plasmon needs ε₁ near −3.5 and a small ε₂.", "From 5.64 eV to 5.97 eV, ε₁ is negative for one polarisation and positive for another, and that is the widest of several such stretches. But to count as hyperbolic it has to be larger in size than ε₂ in both, and no such range is 0.05 eV wide. Within that stretch it comes nearest at 5.84 eV, where ε is −0.60 + 8.2i across c and 0.22 + 8.1i along c."]}, "run_times": {"this_property": ["r²SCAN single point with independent-particle optics (4 atoms, 4,608 k-points, 2,304-point k-mesh for the optics, 59 bands, k·p interpolation between the k-points, spin-polarised): 2.3 min on 4 vCPUs (Intel Xeon)."]}}